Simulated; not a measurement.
{"formula": "CaF2", "space_group": "Fm-3m", "property": "elastic stiffness", "method": {"name": "r²SCAN, from the stresses under strains of about 1% with the atoms relaxed, at 0 K", "program": "dft", "known_error": "In our tests of r²SCAN on semiconductors and insulators without moments, the bulk modulus was typically 6% from the measured one (167 crystals), and the shear modulus 4%, mostly too high (57)."}, "notes": ["The constants are the independent ones, in Voigt's notation.", "The first three moduli are a polycrystal's, as Hill's means of Reuss's and Voigt's bounds, and they give the sound speeds and the Debye temperature. The hydrostatic bulk modulus is a single crystal's, in the limit of zero pressure. The minimum conductivity is Cahill's estimate of what vibrations alone would carry in the same solid fully disordered, at high temperature, and isn't the crystal's.", "An elastically stable crystal can still have unstable vibrations.", "The remaining notes are on the crystal's structure and ground state.", "The gap of a halide in r²SCAN is typically 25 to 35% too narrow, by our tests."], "caution": "The crystal's structure or ground state is in some doubt; see the notes after the results.", "values": {"bulk_modulus_GPa": 89.6, "shear_modulus_GPa": 44.2, "young_modulus_GPa": 114, "poisson_ratio": 0.29, "elastically_stable": true, "elastic_constants_GPa": {"C11": 172, "C12": 48.6, "C44": 35.3}, "density_g_per_cm3": 3.22, "hydrostatic_bulk_modulus_GPa": 89.6, "bulk_modulus_bounds_GPa": [89.6, 89.6], "shear_modulus_bounds_GPa": [42.6, 45.8], "universal_anisotropy_index": 0.38, "bulk_over_shear_modulus": 2.03, "young_moduli_along_x_y_z_GPa": [150, 150, 150], "linear_compressibilities_along_x_y_z_per_TPa": [3.72, 3.72, 3.72], "longitudinal_sound_speed_km_per_s": 6.79, "transverse_sound_speed_km_per_s": 3.7, "mean_sound_speed_km_per_s": 4.13, "debye_temperature_K": 518, "minimum_lattice_thermal_conductivity_W_per_m_K": 1.4}, "measured": ["The measured bulk modulus is 84.5 GPa, at 298 K, by ultrasonic pulse superposition, on a single crystal (Jones, thesis, 1976).", "The measured isotropic shear modulus is 42.7 GPa, at 298 K, by ultrasonic pulse superposition, on a single crystal (Jones, thesis, 1976).", "The measured isotropic Young's modulus is 110 GPa (quoted by Sanghera et al., Materials, 2012).", "The measured hardness is 1.87 GPa, a Vickers hardness, under a 50 g load, by indentation, on a single crystal (Newberg et al., NTIS Report AD-A023 460, 1976).", "The measured Debye temperature is 514 K, from the elastic constants, on a single crystal (Huffman and Norwood, Physical Review, 1960).", "The measured elastic constants are C₁₁ = 165.1 GPa and C₄₄ = 33.8 GPa, at 298 K, by ultrasonic pulse superposition, on a single crystal (Jones, thesis, 1976).", "The measured elastic constant C₁₂ is 44.5 GPa, at room temperature, on a single crystal (quoted by Yousefpour and Bhattacharya, arXiv:2612.09144, 2026).", "Crystals usually soften as they warm, so a modulus that is measured at room temperature tends to lie below the true one at 0 K.", "A hardness depends on the load, and on the sample's defects and grain size.", "Measured: C11 164 GPa (cubic, single crystal, 298 K).", "Measured: C11 165.1 GPa (single crystal, 300 K).", "Measured: C11 164.2 GPa (single crystal, 298 K).", "Measured: C12 44.01 GPa (single crystal).", "Measured: C12 44.62 GPa (single crystal, 295.5 K).", "Measured: C44 33.83 GPa (single crystal, 300 K).", "Measured: C44 33.9 GPa (293 K).", "Measured: C44 34.7 GPa (fluorite, single crystal, 293 K, ultrasonic).", "Measured: Debye temperature 474 K (from Debye-type fit to thermal expansion).", "Measured: Debye temperature 474 K (representative value).", "Measured: Poisson's ratio 0.28 (polycrystal, hot forged).", "Measured: Poisson's ratio 0.28 (single crystal, typical value).", "Measured: Poisson's ratio 0.28 (fluorite).", "Measured: Young's modulus 99 GPa (polycrystal, Irtran 3).", "Measured: Young's modulus 110.7 GPa (273.1 K, Hill average of single-crystal constants).", "Measured: bulk modulus 86.4 GPa (fluorite, isotropic polycrystal average).", "Measured: bulk modulus 83 GPa (fluorite).", "Measured: bulk modulus 86 GPa (from measured single-crystal elastic constants).", "Measured: density 3.2 g/cm³ (fluorite).", "Measured: density 3.2 g/cm³ (fluorite, colorless).", "Measured: density 3.18 g/cm³ (CaF2 type).", "Measured: longitudinal speed of sound 6.696 km/s (273.1 K, Hill average of single-crystal constants).", "Measured: longitudinal speed of sound 6.68 km/s (fluorite, isotropic polycrystal average).", "Measured: longitudinal speed of sound 6.68 km/s (fluorite, isotropic polycrystalline average).", "Measured: shear modulus 41.8 GPa (fluorite, isotropic polycrystal average).", "Measured: shear modulus 42.8 GPa (295.5 K, Hill average of single-crystal constants).", "Measured: transverse speed of sound 3.68 km/s (273.1 K, Hill average of single-crystal constants).", "Measured: transverse speed of sound 3760 m/s.", "Measured: transverse speed of sound 3.64 km/s (isotropic average)."], "structure": {"cell": {"a": 5.439}, "sites": [["Ca", "4a", 0, 0, 0], ["F", "8c", 0.25, 0.25, 0.25]], "relaxed_in": "r²SCAN", "starting_structure": "a calculated one from the Open Quantum Materials Database"}, "ground_state": {"method": "r²SCAN", "program": "dft", "energy_above_hull_meV_per_atom": 0, "magnetic_order": "none"}, "notes_on_the_results": {"notes": ["The remaining notes are on the crystal's structure and ground state.", "The crystal's relaxation began in space group Pa-3 with 12 atoms in the primitive cell, and ended within 0.03 Å of the higher symmetry of space group Fm-3m.", "Only estimates put some other structures of this formula higher, so one may still be lower. They rest partly on a stored DFT result in the DFT code's r²SCAN+rVV10, shifted by a fit to the scale of the DFT code's r²SCAN, and partly on a structure that a learned potential relaxed, and DFT didn't."]}, "run_times": {"this_property": ["r²SCAN relaxation in a fixed cell for the elastic constants, 2 runs (3 atoms, 432 k-points, 3 steps): 6 to 7 s each on 4 vCPUs (AMD EPYC)."]}}